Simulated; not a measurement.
{"formula": "FrRbCu2Te2", "space_group": "Cm", "property": "electric field gradients and quadrupole couplings", "method": {"name": "r²SCAN+rVV10", "program": "dft", "known_error": "In our tests on 74 crystals, 83 quadrupole couplings of various elements lay typically 10% from the measured ones, and within 25% four times in five, though small ones can be far off."}, "notes": ["The gradients are for atoms at rest. Vzz is the tensor's principal value of largest size. A coupling is the size of eQVzz/h, for the isotope's tabulated quadrupole moment Q (Stone, IAEA, INDC(NDS)-0833, 2021). A site's number counts its element's sites in the structure's order.", "Spin–orbit coupling is left out, which can move the gradients at and beside Te. In our tests it moved some heavy elements' by next to nothing, and Bi's in Bi₂Se₃ by over half.", "We haven't compared a gradient at Fr with measurement, so the known error doesn't cover it.", "The remaining notes are on the crystal's structure and ground state.", "Nearly all the compounds of Fr from which the hull is built are copies of like elements' compounds, so a missing competing phase is likelier than usual.", "r²SCAN+rVV10 puts Cu's and Ag's filled d levels too high, so such a compound's gap is typically 0.6 to 1.1 eV too narrow, and can close."], "values": {"sites": {"Fr": {"Vzz_1e21_V_per_m2": 7.9, "asymmetry": 0.09}, "Rb": {"Vzz_1e21_V_per_m2": 1.23, "asymmetry": 0.52, "isotope": "87Rb", "quadrupole_coupling_size_MHz": 3.95, "highest_NQR_line_MHz": 2.06}, "Cu1": {"Vzz_1e21_V_per_m2": 9.25, "asymmetry": 0.17, "Vzz_axis": "at 85° to its shortest bond (to Cu)", "isotope": "63Cu", "quadrupole_coupling_size_MHz": 49.2, "highest_NQR_line_MHz": 24.7}, "Cu2": {"Vzz_1e21_V_per_m2": 9.16, "asymmetry": 0.19, "Vzz_axis": "at 85° to its shortest bond (to Cu)", "isotope": "63Cu", "quadrupole_coupling_size_MHz": 48.7, "highest_NQR_line_MHz": 24.5}, "Te1": {"Vzz_1e21_V_per_m2": -15.0, "asymmetry": 0.76}, "Te2": {"Vzz_1e21_V_per_m2": -13.8, "asymmetry": 0.71}}}, "structure": {"cell": {"a": 14.291, "b": 4.354, "c": 6.668, "beta": 102.93}, "sites": [["Fr", "2a", 0, 0, 0], ["Rb", "2a", 0.1946, 0, 0.5993], ["Cu", "2a", 0.3133, 0, 0.2176], ["Cu", "2a", 0.8784, 0, 0.379], ["Te", "2a", 0.4671, 0, 0.5148], ["Te", "2a", 0.7273, 0, 0.0753]], "relaxed_in": "r²SCAN+rVV10", "starting_structure": "a guess, made by putting other elements into another crystal's structure, with its cell estimated from like compounds, by learned potentials and a fit to DFT's volumes"}, "ground_state": {"method": "r²SCAN+rVV10", "program": "dft", "energy_above_hull_meV_per_atom": 11, "magnetic_order": "none"}, "notes_on_the_results": {"notes": ["By Löwdin's projections, Cu1's d orbitals hold 9.86 electrons, and dxy + dx²−y² − (dxz + dyz)/2 − dz² is −0.04, with z along the axis of Vzz; Cu2's d orbitals hold 9.86 electrons, and dxy + dx²−y² − (dxz + dyz)/2 − dz² is −0.05, with z along the axis of Vzz. These counts move charge from anions to cations, so they compare only between sites with like neighbours, and to about 0.03 electron. A positive imbalance makes Vzz more positive, but uneven p orbitals, which aren't counted, often outweigh it."]}, "run_times": {"this_property": ["r²SCAN+rVV10 single point with electric field gradients (6 atoms, 200 k-points): 98 s on 4 vCPUs (Intel Xeon).", "r²SCAN+rVV10 single point (6 atoms, 200 k-points): 2.0 min on 4 vCPUs (Intel Xeon).", "Together these used 14 vCPU-minutes."]}}